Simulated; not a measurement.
{"title": "Diffusion of H through TiSi₂, as an interstitial", "series": ["H in silicides, between the sites", "Light impurities in TiSi₂, between the sites"], "method": "Plane-wave PAW DFT in VASP 6.6.1, in a neutral periodic cell of the ideal crystal, of fixed size, with no spin–orbit coupling. The supercells have no spin, though PBEsol tested the guest's main structures for a moment. The learned potentials PET-OMat-S 1.0 and PET-MAD-S 1.6 proposed structures and shaped the optimiser's steps, and give none of the values. r²SCAN relaxed them with quicker settings: a coarse 2×2×2 k-mesh, a smearing of 0.2 eV, a cutoff of 400 eV, and softer PAW datasets, some with fewer semicore shells. Those also gave the guest's force constants, by central differences with the host held still. Its final energies are single points at 500 eV, with the recommended or harder datasets, on a 5×5×5 mesh in the coarse mesh's density (Harris's energy), extrapolated from a smearing of 0.1 eV to none. For those each structure was given any symmetry that it had within 0.1 Å, and stretched to those datasets' lattice, which was relaxed at 800 eV. r²SCAN+rVV10, PBEsol and RPBE gave single points at those structures on the coarse mesh, stretched to each one's own lattice (for r²SCAN+rVV10 only to first order, by the pressure), and take r²SCAN's correction for the mesh and its force constants. Each relaxed its own gases and elements.", "search": "Between them the potentials found 11 forms and tried 80 paths. r²SCAN's runs on those that could matter numbered 25 for single points, 3 for relaxations and 7 for searches for saddles. Each new saddle that converged was followed down to its ends. Twenty random cases were searched again, harder and from another seed but with the same potentials. They gave no path that was over 0.02 eV (1%) lower. The guest may push out a host atom that stays near, but the crystal has no other defect. In a real film, grain boundaries are often much faster than the lattice.", "definitions": "A migration barrier is the highest saddle of the lowest path found on which the guest can travel without end in those directions, over its lowest form. Directions are on the conventional cell's three axes. The diffusivity is a lone interstitial's, from harmonic transition-state theory for each hop found, summed over the crystal's network of them. It counts only the guest's own vibrations, and leaves out the host's, tunnelling, recrossing, expansion, melting and changes of phase. The theory fails where a barrier is under a few kT, and an error of 0.1 eV is 0.75 decades at 400 °C. The activation energy and D₀ are those of the tangent to ln D against 1/kT. The permeability is the interstitials' steady flux times a film's thickness, with 1 bar of each named gas on one side and no guest on the other. It assumes a dilute solution, surfaces in equilibrium with the gases, and that no compound of the guest forms, so under a reactive gas it's only a coefficient, to be scaled down to the guest's real activity. A relaxation volume is the defect's swelling of the crystal at a fixed shape: the rise in the cell's pressure times its volume, over the bulk modulus for an even scaling of the perfect crystal. A free crystal's can differ much where the crystal is anisotropic or its atoms shift under pressure, and a small one even in sign. The strain energy is roughly what the even swelling would release, and hasn't been taken off.", "known_errors": "The main method was set against measurements of hydrogen in compounds: 1 of its activation energies was off by 22% (0.10 eV too high). That had too few cases for a verdict. Any other quantity here is unchecked. In tests, a still finer mesh moved barriers by up to 0.04 eV (3%) in eight cases, harder datasets at 600 eV by up to 0.01 eV (1%) in six, and a self-consistent density by as much in five. The fine mesh's own correction can be 0.2 eV (about 10%), so the path that the coarse one chose may not be quite the lowest. The cell's size wasn't tested. Relaxation volumes come from the coarse mesh, and were up to 12% off for five interstitials, and probably about 20% for copper's vacancy, though one doubtful test gave 50%. A hop that seemed to lie well under the highest had only one single point, which can miss its top.", "host": {"name": "TiSi₂", "structure": "the C54 phase", "space_group": "Fddd (70)", "r²SCAN lattice constants, Å": [4.783, 8.236, 8.526], "r²SCAN bulk modulus, under a uniform stretch with no relaxation, GPa": 151, "supercell": "96 sites, about 12 Å or more from their images", "formation energy, eV per atom": {"r²SCAN": -0.52, "r²SCAN+rVV10": -0.55, "PBEsol": -0.67, "RPBE": -0.52}, "r²SCAN mean Bader charges, e": {"Ti": 1.23, "Si": -0.62}}, "traps": "In r²SCAN, the Si vacancy binds this guest by 0.76 eV. In r²SCAN, the Ti vacancy binds this guest by 0.25 eV. Such traps lower the effective diffusivity, but not the steady permeation by interstitials.", "values": {"migration barrier within the (0 0 1) plane, eV": {"static": {"r²SCAN": 0.39, "r²SCAN+rVV10": 0.39, "PBEsol": 0.44, "RPBE": 0.38}, "with zero-point energies": {"r²SCAN": 0.37, "r²SCAN+rVV10": 0.37, "PBEsol": 0.42, "RPBE": 0.36}}, "migration barrier in all three dimensions, eV": {"static": {"r²SCAN": 0.46, "r²SCAN+rVV10": 0.47, "PBEsol": 0.48, "RPBE": 0.42}, "with zero-point energies": {"r²SCAN": 0.44, "r²SCAN+rVV10": 0.44, "PBEsol": 0.45, "RPBE": 0.4}}, "agreement": "r²SCAN, r²SCAN+rVV10, PBEsol and RPBE put the lowest static barrier from 0.38 to 0.44 eV, a spread of 15% of r²SCAN's value.", "diffusivity in the fastest direction": {"direction, in r²SCAN at 400 °C": "along [0 1 0]", "log₁₀ D, with D in m²/s": {"100 °C": {"r²SCAN": -11.7, "r²SCAN+rVV10": -11.9, "PBEsol": -12.4, "RPBE": -11.5}, "400 °C": {"r²SCAN": -9.4, "r²SCAN+rVV10": -9.4, "PBEsol": -9.6, "RPBE": -9.1}, "800 °C": {"r²SCAN": -8.2, "r²SCAN+rVV10": -8.2, "PBEsol": -8.2, "RPBE": -8.0}}, "activation energy at 400 °C, eV": {"r²SCAN": 0.39, "r²SCAN+rVV10": 0.4, "PBEsol": 0.48, "RPBE": 0.42}, "log₁₀ D₀ at 400 °C, with D₀ in m²/s": {"r²SCAN": -6.5, "r²SCAN+rVV10": -6.5, "PBEsol": -6.0, "RPBE": -6.0}}, "diffusivity in the slowest direction": {"direction, in r²SCAN at 400 °C": "along [1 0 0]", "log₁₀ D, with D in m²/s": {"100 °C": {"r²SCAN": -12.2, "r²SCAN+rVV10": -12.3, "PBEsol": -12.8, "RPBE": -11.9}, "400 °C": {"r²SCAN": -9.7, "r²SCAN+rVV10": -9.8, "PBEsol": -10.0, "RPBE": -9.5}, "800 °C": {"r²SCAN": -8.6, "r²SCAN+rVV10": -8.6, "PBEsol": -8.7, "RPBE": -8.4}}, "activation energy at 400 °C, eV": {"r²SCAN": 0.41, "r²SCAN+rVV10": 0.42, "PBEsol": 0.47, "RPBE": 0.4}, "log₁₀ D₀ at 400 °C, with D₀ in m²/s": {"r²SCAN": -6.6, "r²SCAN+rVV10": -6.6, "PBEsol": -6.5, "RPBE": -6.5}}, "r²SCAN's diffusivity of deuterium over that of H": {"100 °C": 0.75, "400 °C": 0.73, "800 °C": 0.71}, "log₁₀ of the permeability in the fastest direction, in atoms m⁻¹ s⁻¹": {"under H₂": {"100 °C": {"r²SCAN": 6.2, "r²SCAN+rVV10": 6.6, "PBEsol": 8.4, "RPBE": 4.7}, "400 °C": {"r²SCAN": 12.0, "r²SCAN+rVV10": 12.2, "PBEsol": 13.4, "RPBE": 11.3}, "800 °C": {"r²SCAN": 14.8, "r²SCAN+rVV10": 15.0, "PBEsol": 15.7, "RPBE": 14.4}}}}, "the lowest form, in r²SCAN": {"form": "The guest lies 1.62 Å from the nearest site, which is one of Si.", "guest's nearest atoms' distances, Å": {"Si": [1.79, 1.82], "Ti": [1.83, 1.85]}, "guest's Bader charge, e": -0.68, "guest's Bader volume, Å³": 4.4, "quanta of the guest's vibrations, meV": [101, 130, 181], "relaxation volume, Å³": 2.0, "strain energy of the fixed cell, eV": 0.0, "atoms around the guest (x y z from it, Å)": "Si -0.18 1.41 -1.08; Si 1.11 -0.89 1.13; Ti -1.37 0.54 1.09; Ti -0.17 -1.54 -1.02; Si 1.05 1.92 1.14; Si 2.26 -0.20 -1.05; Si -2.60 -0.20 -1.03; Si -1.38 -2.27 1.11; Si -0.16 -0.20 3.22; Ti 1.02 0.53 -3.15"}, "the highest saddle for travel within the (0 0 1) plane, in r²SCAN": {"on a hop in which": "the guest moves 1.31 Å", "form": "The guest lies 1.43 Å from the nearest site, which is one of Si.", "guest's nearest atoms' distances, Å": {"Si": [1.66, 1.66], "Ti": [1.8]}, "guest's Bader charge, e": -0.84, "guest's Bader volume, Å³": 5.1, "quanta of the guest's vibrations across the path, meV": [186, 187], "relaxation volume, Å³": 2.8, "strain energy of the fixed cell, eV": 0.0, "atoms around the guest (x y z from it, Å)": "Si -1.37 0.89 -0.32; Si 1.37 -0.89 -0.32; Ti 0.00 0.00 1.80; Ti -1.19 -2.04 -0.30; Ti 1.19 2.04 -0.30; Si 0.00 1.33 -2.44; Si 0.00 -1.33 -2.44; Si 2.40 1.34 1.82; Si -2.40 -1.34 1.82; Si 0.00 2.78 1.83; Si 0.00 -2.78 1.83; Si 2.43 -1.35 1.85; Si -2.43 1.35 1.85; Ti 2.39 0.01 -2.44; Ti -2.39 -0.01 -2.44"}, "the highest saddle for travel in all three dimensions, in r²SCAN": {"on a hop in which": "the guest moves 2.46 Å", "form": "The guest lies 1.49 Å from the nearest site, which is one of Si.", "guest's nearest atoms' distances, Å": {"Si": [1.68, 1.68], "Ti": [1.74]}, "guest's Bader charge, e": -0.78, "guest's Bader volume, Å³": 4.8, "quanta of the guest's vibrations across the path, meV": [154, 209], "relaxation volume, Å³": 3.2, "strain energy of the fixed cell, eV": 0.0, "atoms around the guest (x y z from it, Å)": "Si 0.74 1.50 0.03; Si 0.74 -1.50 -0.03; Ti -1.74 0.00 0.00; Si -0.56 0.76 -2.17; Si -0.56 -0.76 2.17; Si 1.84 -0.71 -2.13; Si 1.84 0.71 2.13; Ti -0.55 2.06 2.14; Ti -0.55 -2.06 -2.14; Ti 3.04 0.00 0.00; Si -1.74 2.78 0.01; Si -1.74 -2.78 -0.01; Ti 1.85 2.06 -2.13; Ti 1.85 -2.06 2.13"}, "path": {"about": "These hops can be repeated without end, with any steps between forms that differ by under 0.35 Å, which are taken to have no barrier and aren't listed. Energies here are r²SCAN's with the quicker settings, which can be 0.1 eV or more off, over form A, which is the lowest. A form with no energy wasn't fully relaxed in DFT, and its shape may be a learned potential's.", "forms": {"A": {"energy, eV": 0.0, "form": "The guest lies 1.62 Å from the nearest site, which is one of Si.", "guest's nearest atoms' distances, Å": {"Si": [1.79, 1.82], "Ti": [1.83, 1.85]}}, "B": {"energy, eV": 0.08, "form": "The guest lies 1.5 Å from the nearest site, which is one of Si.", "guest's nearest atoms' distances, Å": {"Si": [1.73, 1.82], "Ti": [1.82, 1.82]}}}, "hops": [{"from": "A", "to": "B", "in which": "the guest moves 1.13 Å", "top, eV": 0.1}, {"from": "B", "to": "B", "in which": "the guest moves 1.31 Å", "top, eV": 0.38}, {"from": "B", "to": "A", "in which": "the guest moves 1.38 Å", "top, eV": 0.19}]}, "run_times": ["a perfect crystal, relaxed in r²SCAN in VASP, 4 runs (2 to 6 atoms): 74 to 2,178 s each on 32 vCPUs (AMD EPYC, Intel Xeon).", "a perfect crystal, relaxed in PBEsol in VASP, 3 runs (2 to 6 atoms): 35 to 829 s each on 32 vCPUs (AMD EPYC).", "a perfect crystal, relaxed in RPBE in VASP, 3 runs (2 to 6 atoms): 33 to 1,400 s each on 32 vCPUs (AMD EPYC, Intel Xeon).", "a perfect crystal, relaxed in r²SCAN+rVV10 in VASP, 3 runs (2 to 6 atoms): 77 to 1,338 s each on 32 vCPUs (AMD EPYC).", "a reference gas, relaxed in r²SCAN in VASP, with its vibrations (2 atoms): 197 s on 16 vCPUs (AMD EPYC).", "a reference gas, relaxed in PBEsol in VASP, with its vibrations (2 atoms): 195 s on 16 vCPUs (AMD EPYC).", "a reference gas, relaxed in RPBE in VASP, with its vibrations (2 atoms): 90 s on 16 vCPUs (AMD EPYC).", "a reference gas, relaxed in r²SCAN+rVV10 in VASP, with its vibrations (2 atoms): 550 s on 16 vCPUs (AMD EPYC).", "single points in r²SCAN and r²SCAN+rVV10 in VASP, with Bader charges by critic2, and r²SCAN's levels on the fine mesh, 7 runs (96 to 97 atoms): 1,942 to 6,160 s each on 32 vCPUs (AMD EPYC, Intel Xeon).", "a PBEsol single point in VASP, on the coarse mesh, 7 runs (96 to 97 atoms): 363 to 573 s each on 16 vCPUs (AMD EPYC, Intel Xeon).", "a RPBE single point in VASP, on the coarse mesh, 7 runs (96 to 97 atoms): 386 to 579 s each on 16 vCPUs (AMD EPYC).", "a search for forms and paths with the learned potential PET-OMat-S 1.0, which only proposes structures (97 atoms): 533 s on 8 vCPUs (AMD EPYC).", "a search for forms and paths with the learned potential PET-MAD-S 1.6, which only proposes structures (97 atoms): 786 s on 8 vCPUs (AMD EPYC).", "the choice of the next runs, with any further paths from the learned potential PET-OMat-S 1.0, 7 runs: 1 to 4 s each on 4 vCPUs (AMD EPYC, Intel Xeon).", "a r²SCAN single point in VASP, to screen a proposed structure, 25 runs (97 atoms): 337 to 897 s each on 16 vCPUs (AMD EPYC, Intel Xeon).", "a r²SCAN relaxation in VASP, with the guest's force constants, 3 runs (97 atoms): 861 to 1,308 s each on 32 vCPUs (AMD EPYC).", "a r²SCAN search for a saddle in VASP, with the guest's force constants and a descent to its ends, 6 runs (97 atoms): 1,052 to 1,994 s each on 32 vCPUs (AMD EPYC).", "a r²SCAN search for a saddle in VASP, from an elastic band, with the guest's force constants and a descent to its ends (97 atoms): 3,412 s on 32 vCPUs (AMD EPYC).", "PBEsol single points in VASP, with and without spin, 2 runs (97 atoms): 915 to 951 s each on 16 vCPUs (AMD EPYC)."]}